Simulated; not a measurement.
{"formula": "Sr2Sb2O2S3", "space_group": "C2/m", "property": "phonon spectrum", "method": {"name": "harmonic phonons by finite displacements in r²SCAN", "program": "Our DFT code for the forces and phonopy 4.13 for the interpolation, with our own scripts for the force constants and sums", "known_error": "In our tests of r²SCAN, 11 of 136 crystals with a measured structure had an imaginary mode, and in 7 crystals whose lowest mode was at 20i to 73i cm⁻¹, VASP's lay within 9 cm⁻¹ of it."}, "notes": ["The force constants are from frozen waves at 6 distinct wavevectors, on a superlattice that is at least 7 Å across.", "The LO–TO splitting is from Born charges and ε∞ found by perturbation theory in our DFT code with r²SCAN.", "The optical frequencies at Γ are without the shift of the longitudinal modes.", "The zone's boundary is listed only where a wave doubles the cell.", "The dispersion's lines are in the reciprocal axes of the conventional cell, and run from Γ up to the wave that doubles the primitive cell. A point with * is interpolated, which is least sure for the lowest branches, and can make a real mode imaginary. At ζ = 0 the longitudinal modes have their shift for that direction. On a superlattice under 10 Å across, a low mode with * can be off by half or more, as one was in our test of HfVGe.", "A negative frequency is an imaginary one.", "Wavevectors q are in the reciprocal axes of the conventional cell.", "The values leave out spin–orbit coupling.", "The remaining notes are on the crystal's structure and ground state.", "The gap in r²SCAN is typically 20 to 30% too narrow, by our tests."], "caution": "Some of these results are doubtful; see the notes after them.", "structure": {"cell": {"a": 13.006, "b": 3.904, "c": 9.479, "beta": 124.6}, "sites": [["Sr", "4i", 0.0933, 0, 0.3881], ["Sb", "4i", 0.3079, 0, 0.8576], ["O", "4i", 0.3151, 0, 0.6581], ["S", "2a", 0, 0, 0], ["S", "4i", 0.3661, 0, 0.2988]], "relaxed_in": "r²SCAN", "starting_structure": "a calculated one, made by putting other elements into a structure from the Materials Project or the Crystallography Open Database and relaxing it with the learned potential PET-OMat"}, "values": {"has_imaginary_modes": true, "most_imaginary_frequency_cm-1": -99, "most_imaginary_at": "q = (1, 0, 1/2)", "highest_frequency_cm-1": 660, "optical_frequencies_at_gamma_cm-1": [-74, 51, 80, 85, 102, 106, 108, 131, 137, 143, 144, 156, 166, 177, 194, 211, 245, 263, 326, 335, 335, 349, 606, 647], "highest_longitudinal_frequency_at_gamma_cm-1": 660, "frequencies_at_zone_boundary_cm-1": {"q = (1, 0, 1/2)": [-99, 33, 43, 51, 74, 80, 89, 92, 92, 107, 123, 136, 146, 157, 158, 180, 188, 208, 227, 261, 265, 330, 335, 349, 349, 626, 651], "q = (0, 0, 1/2)": [-96, 37, 40, 48, 54, 74, 88, 103, 112, 118, 133, 138, 146, 151, 155, 180, 181, 210, 239, 254, 259, 323, 337, 347, 351, 632, 650], "q = (1/2, 1/2, 0)": [-78, 62, 78, 89, 90, 97, 108, 115, 116, 121, 124, 134, 158, 166, 176, 178, 186, 187, 207, 236, 242, 311, 312, 376, 381, 611, 613], "q = (1, 0, 0)": [-70, 30, 41, 63, 71, 87, 88, 92, 105, 108, 126, 126, 141, 146, 153, 181, 190, 193, 211, 266, 266, 326, 337, 347, 363, 628, 650], "q = (1/2, 1/2, 1/2)": [-55, 59, 76, 83, 85, 94, 107, 108, 117, 122, 134, 134, 159, 160, 167, 176, 182, 194, 214, 230, 246, 311, 312, 376, 380, 612, 614]}, "dispersion_cm-1": {"(ζ, 0, 0)": {"ζ = 0": [-74, 0, 0, 0, 51, 85, 100, 102, 106, 108, 134, 137, 143, 144, 162, 177, 181, 211, 245, 263, 272, 326, 335, 349, 358, 606, 647], "ζ = 1/2*": [-97, 19, 32, 50, 64, 75, 89, 98, 105, 110, 125, 134, 145, 156, 160, 181, 186, 210, 225, 261, 272, 326, 336, 348, 361, 615, 649], "ζ = 1": [-70, 30, 41, 63, 71, 87, 88, 92, 105, 108, 126, 126, 141, 146, 153, 181, 190, 193, 211, 266, 266, 326, 337, 347, 363, 628, 650]}, "(0, ζ, 0)": {"ζ = 0": [0, 0, 0, 51, 80, 85, 91, 102, 108, 131, 137, 143, 144, 156, 166, 177, 194, 211, 245, 256, 263, 326, 335, 349, 372, 606, 647], "ζ = 1/2*": [-57, 57, 67, 83, 87, 98, 105, 110, 113, 124, 133, 136, 159, 165, 166, 179, 181, 190, 213, 234, 247, 311, 312, 374, 382, 610, 614], "ζ = 1": [-70, 30, 41, 63, 71, 87, 88, 92, 105, 108, 126, 126, 141, 146, 153, 181, 190, 193, 211, 266, 266, 326, 337, 347, 363, 628, 650]}, "(0, 0, ζ)": {"ζ = 0": [-74, 0, 0, 0, 51, 85, 99, 102, 106, 108, 137, 142, 143, 144, 166, 177, 180, 211, 237, 253, 263, 326, 335, 347, 349, 635, 647], "ζ = 1/4*": [-86, 20, 27, 45, 50, 73, 92, 107, 111, 113, 131, 140, 146, 150, 160, 179, 181, 211, 238, 254, 261, 324, 336, 348, 349, 633, 649], "ζ = 1/2": [-96, 37, 40, 48, 54, 74, 88, 103, 112, 118, 133, 138, 146, 151, 155, 180, 181, 210, 239, 254, 259, 323, 337, 347, 351, 632, 650]}}, "density_of_states": {"bin_width_cm-1": 40, "percent_of_modes": [2, 11, 19, 18, 14, 7, 5, 4, 5, 6, 0, 0, 0, 0, 0, 6, 1], "percent_imaginary": 1.8}, "mean_frequency_cm-1": null, "zero_point_energy_meV_per_atom": null, "vibrational_entropy_J_per_K_mol_atoms": null, "isochoric_heat_capacity_J_per_K_mol_atoms": null}, "ground_state": {"method": "r²SCAN", "program": "our DFT code", "energy_above_hull_meV_per_atom": 5, "magnetic_order": "none"}, "notes_on_the_results": {"notes": ["There are imaginary modes at 6 of the 6 wavevectors that were calculated. The lowest calculated mode is 99i cm⁻¹ at q = (1, 0, 1/2). It has 69% of its kinetic energy on S and 30% on Sb, and moves the atoms mostly along b. S moves furthest. So the crystal would distort at 0 K, unless zero-point motion prevents it. Heat can make such a structure stable, which harmonic phonons can't show.", "The sums over the modes don't count as values, since they need every mode to be real. With every imaginary mode, which is 1.8% of all, taken as a real one of the same size, the sums over the zone give a mean frequency of 203 cm⁻¹, a zero-point energy of 37.8 meV per atom, and at 298 K an entropy of 32.7 and a heat capacity of 22.5 J/(K·mol of atoms). The lowest gap in the spectrum runs from 273 to 309 cm⁻¹."]}, "run_times": {"this_property": ["Our DFT code, r²SCAN single point, 21 runs (9 atoms, 128 k-points): 19 to 31 s each on 4 vCPUs (AMD EPYC), summing to 8.9 min.", "Our DFT code, r²SCAN single point, 60 runs (18 atoms, 64 k-points): 10 to 20 s each on 16 vCPUs (AMD EPYC), summing to 14 min.", "Our DFT code, r²SCAN DFPT permittivity and Born charges with their ground state (9 atoms, 120 k-points, further k-points of its own for the field's response): 42 s on 16 vCPUs (AMD EPYC).", "phonopy, phonon spectrum and thermal properties from given force constants (9 atoms): 3 s on 4 vCPUs (Intel Xeon).", "phonopy, phonon density of states from given force constants (9 atoms): 2 s on 4 vCPUs (Intel Xeon).", "phonopy, phonon dispersion from given force constants (9 atoms): 2 s on 4 vCPUs (Intel Xeon).", "Together these used 4.5 vCPU-hours."]}}